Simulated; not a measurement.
{"step": "SiH3Cl* → SiH3* + Cl*", "covered_by": "CO*, 4 in the cell, or 3.0 a nm²", "face": "Mo₃Si(110)", "about": "Part of a network of reactions for the thermal atomic layer deposition of Mo3Si on itself. The slab was cut from the crystal at rev-vdW-DF2's lattice (a = 4.891 Å), and is 6.7 Å thick, with its lowest 44% of atoms held and Si outermost. In rev-vdW-DF2 it had the lowest surface energy of 15 endings of 5 low-index faces that aren't polar, each in its smallest cell, at chemical potentials midway between those of the film's equilibria with its two neighbouring solids. In rev-vdW-DF2's tests of this slab with Cl, CO and an adatom, a finer k-mesh than the energies' moved an energy of adsorption by up to 0.008 eV (0.5%), a wider cell (where the site was the same) by 0.005 eV (0.3%), and more held layers by 0.05 eV (3.1%), where the percentages are of those energies' mean size.", "method": "Plane-wave PAW DFT in our DFT code. rev-vdW-DF2 made the structures and vibrations, from starts that learned potentials proposed, and r²SCAN+rVV10, optB88-vdW and RPBE are single points on those structures. optB88-vdW is close kin to rev-vdW-DF2, so their agreement shows little. RPBE has no dispersion, so it binds large fragments too weakly, to the slab and to each other. A star marks what is adsorbed. Energies are electronic, with no zero-point energy unless they say so. PET-MAD ran with D3 dispersion. The slab is Mo48Si24, with its lowest 32 atoms held, in a cell of 1.35 nm² by 22.5 Å, with a dipole correction. Its k-mesh is 2×2 shifted for structures and 3×3 shifted for energies, which are extrapolated from a Gaussian smearing of 0.2 eV. Each energy had a search for lower electronic states. rev-vdW-DF2's also tested for a magnet, and the other methods have spin only where it found one. In a bond or a structure the slab's atoms are marked (s) and the layer's (l), and z is from the slab's highest atom under the layer alone. Atoms count as bonded within 1.22 times the sum of their covalent radii plus 0.1 Å, and hollows of different stacking aren't told apart. Wavenumbers are with the slab held still, so by the reduced mass the stretch of a bond to one of its atoms is too low, by up to about half where that atom is much the lighter. The layer is held still too, so the stretch of a heavy atom's bond to one of its light atoms can be several times too low. The layer's copies are spectators, and whatever the equation names is added to them. Every structure has that same count, which stay whole on the slab but are arranged anew, and its energy is taken against the layer alone, as its own search arranged it, which needn't be the lowest way. What is added can squeeze the spectators into the rest of a small cell, which can cost more than on a wide face at this coverage. Only a metal atom that is added, bare or in a complex, may bond to spectators, and not if one of its ligands is their like. Any other bond to one counts as another species, and so as another step. Whether such a layer would form, or last at a process's temperature, isn't tested here. Each reactant and product is at its lowest found, in a cell of its own with the whole layer. But SiH3Cl* was sought by landing the free molecule, so a lower form may lie behind a barrier. A path may pass through such a form, and the values still count from the given one.", "the_layer_alone_in_rev-vdW-DF2": {"copies_by_their_bonds": {"C to 1 Mo": 4}}, "search": "The learned potential PET-MAD began 18 scans and 40 guesses with the bonds half made, tried tops in 64 further arrangements of the spectators, and refined the lowest. DFT tried 3 of its lowest paths, and a lower one may exist. Moves between sites, of the spectators too, are taken to be faster than the step.", "known_errors": ["Against 15 barriers of small molecules on Ru, Rh, Ir and NiAl, derived from measurements (three are those of functionals that match molecular beams, one of them RPBE), the mean absolute error was 0.41 eV (46% of the mean size) in rev-vdW-DF2, 0.50 (55%) in r²SCAN+rVV10, 0.35 (39%) in optB88-vdW and 0.16 (18%) in RPBE. On average rev-vdW-DF2 put the 7 from the gas 0.56 eV (77%) too low, the 5 splittings on the surface 0.29 eV (31%) too low and the 3 recombinations 0.28 eV (22%) too high. In rev-vdW-DF2, 29 differences between them of over 0.2 eV (0.87 on average) were 58% off, and 86% had the right sign. So rev-vdW-DF2 missed our pass mark (0.2 eV and 25%, with differences under 50% off and 85% right in sign). RPBE met it. Trends between faces are barely tested. No measured case had a halogen, a precursor or a large ligand, or was on Mo or a silicide.", "That check is of clean faces. Among spectators only two values were checked, water's binding among O on Ru and CO's barrier to burning among O on Rh (with 0.44 of a layer, against the measured 0.5), and the mean absolute error was 0.18 eV (20% of the mean size) in rev-vdW-DF2, 0.33 (37%) in r²SCAN+rVV10, 0.18 (21%) in optB88-vdW and 0.27 (30%) in RPBE. These are too few for a pass.", "A lower arrangement may exist. A fragment that is no step's reactant has seldom had such a start.", "Of 161 random states and tops on covered faces, a search twice as long from another seed found one lower by over 0.1 eV for 29 (18%), by 1.12 eV at most, and only a higher one for 25. It found one for 1 of the 2 that had none.", "In 14 random cases with no spin in the narrower cells, VASP's r²SCAN+rVV10 gave the saddles' heights over their two ends within 0.008 eV of this program's on average (1.0% of their mean size), and 0.04 eV at worst."], "outcome": "The top is a saddle that was converged on DFT's forces, with a negative curvature along its mode. DFT relaxations from its two sides gave the structures before and after it. Those could stop at 0.05 eV/Å, so either may be a shelf and no true minimum.", "top_above_the_reactants_eV": {"covered": {"rev-vdW-DF2": 0.23, "r²SCAN+rVV10": 0.24, "optB88-vdW": 0.26, "RPBE": 0.32, "range": "0.09 eV, 34% of their mean size (0.03 eV without RPBE)"}, "clean": {"rev-vdW-DF2": 0.22, "r²SCAN+rVV10": 0.23, "optB88-vdW": 0.24, "RPBE": 0.29}}, "top_above_the_free_molecule_eV": {"covered": {"rev-vdW-DF2": -1.29, "r²SCAN+rVV10": -1.4, "optB88-vdW": -1.14, "RPBE": -0.46, "range": "0.94 eV, 88% of their mean size (0.26 eV without RPBE)", "signs": "agree"}, "clean": {"rev-vdW-DF2": -1.36, "r²SCAN+rVV10": -1.46, "optB88-vdW": -1.19, "RPBE": -0.61}}, "top_above_the_products_eV": {"covered": {"rev-vdW-DF2": 0.22, "r²SCAN+rVV10": 0.24, "optB88-vdW": 0.2, "RPBE": 0.21, "range": "0.04 eV, 18% of their mean size (0.04 eV without RPBE)"}, "clean": {"rev-vdW-DF2": 0.13, "r²SCAN+rVV10": 0.14, "optB88-vdW": 0.11, "RPBE": 0.05}}, "reaction_energy_eV": {"covered": {"rev-vdW-DF2": 0.01, "r²SCAN+rVV10": 0.01, "optB88-vdW": 0.06, "RPBE": 0.11, "range": "0.10 eV, of values near zero (0.05 eV without RPBE)", "signs": "too near zero to tell"}, "clean": {"rev-vdW-DF2": 0.08, "r²SCAN+rVV10": 0.09, "optB88-vdW": 0.13, "RPBE": 0.23}}, "rise_of_the_top_from_the_clean_face_eV": {"rev-vdW-DF2": 0.07, "r²SCAN+rVV10": 0.06, "optB88-vdW": 0.06, "RPBE": 0.15, "range": "0.09 eV, of values near zero (0.01 eV without RPBE)", "signs": "agree"}, "entrance": "PET-MAD pressed the molecule through the layer onto the slab and lifted it off in several ways, and DFT relaxed only the highest point of the lowest one or two, with the height of its centre held and springs that keep its bonds from stretching far, which can raise it. A point whose layer then moved by over 0.8 Å is passed over, so the easiest way in may be lower. It lay 3.7 Å from the slab, and at -0.24 eV against the free molecule in rev-vdW-DF2. So no clear barrier over the gas was seen, but the potential may hide one further in.", "rates": {"about": "By transition-state theory, at kT/h over the highest in free energy of the top and the two sides, with no tunnelling, diffusion or count of equivalent paths. Where two fragments meet, a constant is per site, and is to be multiplied by both coverages. The adsorbate's atoms vibrate harmonically on a rigid slab, with imaginary modes and those under 50 cm⁻¹ raised to that, which understates the entropy of what is loosely bound. They leave out the layer's own vibrations and the entropy of its arrangements.", "°C": [200, 300, 400], "forward": {"rev-vdW-DF2_zero_point_change_to_the_top_eV": -0.03, "rev-vdW-DF2_prefactor_over_the_top_at_300_°C_per_s": "2.6e+12", "log10_rate_constant_per_s": {"rev-vdW-DF2": [10.3, 10.7, 11.0], "r²SCAN+rVV10": [10.1, 10.6, 10.9], "optB88-vdW": [10.0, 10.4, 10.8], "RPBE": [9.3, 9.9, 10.3], "range": [1.0, 0.8, 0.7], "range_without_RPBE": [0.3, 0.3, 0.2]}}, "backward": {"rev-vdW-DF2_zero_point_change_to_the_top_eV": 0.01, "rev-vdW-DF2_prefactor_over_the_top_at_300_°C_per_s": "2.1e+12", "log10_rate_constant_per_s": {"rev-vdW-DF2": [9.9, 10.3, 10.6], "r²SCAN+rVV10": [9.7, 10.2, 10.5], "optB88-vdW": [10.1, 10.5, 10.8], "RPBE": [10.0, 10.4, 10.7], "range": [0.4, 0.3, 0.3], "range_without_RPBE": [0.4, 0.3, 0.3]}}, "from_the_gas": {"about": "Of an ideal gas that is trapped at every collision, and then either leaves or takes this step, on 15 sites a nm². It assumes a free way to where the path begins, which may be a ready hole in the layer, so the real chance may be orders of magnitude lower.", "collisions_per_site_and_s_at_10_Pa": [9900.0, 9000.0, 8300.0], "log10_chance_per_collision_if_the_way_in_is_free": {"rev-vdW-DF2": [0.0, 0.0, 0.0], "r²SCAN+rVV10": [0.0, 0.0, 0.0], "optB88-vdW": [0.0, 0.0, 0.0], "RPBE": [-0.2, -0.6, -1.1], "range": [0.2, 0.6, 1.1], "range_without_RPBE": [0.0, 0.0, 0.0]}}}, "in_rev-vdW-DF2": {"apart": {"SiH3Cl*": "Si to 2 Mo and 2 Si; H to 1 Mo (×2)", "Cl*": "Cl to 1 Mo and 1 Si", "SiH3*": "Si to 2 Mo and 2 Si; H to 1 Mo (×2)"}, "along_the_path": {"before": {"eV_against_the_top_on_the_structures_mesh": -0.22, "parting_Si1–Cl5_Å": 2.12, "bonded": "Si to 2 Mo and 2 Si; H to 1 Mo (×2)"}, "top": {"eV_against_the_top_on_the_structures_mesh": 0.0, "parting_Si1–Cl5_Å": 2.67, "bonded": "Si to 2 Mo and 2 Si; H to 1 Mo (×2); Cl to 1 Si"}, "after": {"eV_against_the_top_on_the_structures_mesh": -0.04, "parting_Si1–Cl5_Å": 3.17, "bonded": "Si to 2 Mo and 2 Si; H to 1 Mo (×2); Cl to 1 Si"}}, "at_the_top": {"bonds_to_the_slab_Å": {"Si1–Si(s)": [2.47, 2.76], "Si1–Mo(s)": [2.5, 2.54], "H2–Mo(s)": [1.83], "H3–Mo(s)": [1.81], "Cl5–Si(s)": [2.26]}, "own_bonds_Å": {"Si1–H2": 1.7, "Si1–H3": 1.72, "Si1–H4": 1.48, "Si1–Cl5": 2.67}, "bader_charge_e": -0.75, "bader_charges_e": {"Si1": 1.51, "H2": -0.5, "H3": -0.49, "H4": -0.59, "Cl5": -0.68}, "work_function_eV": {"the_layer_alone": 5.27, "with_it": 5.21}, "wavenumbers_cm-1": "75i 79 134 203 244 333 554 584 597 658 1060 1121 1513 1568 2201", "to_the_nearest_spectators_Å": ["Si1–C(l) 3.65", "Cl5–C(l) 3.98", "H3–C(l) 4.79"], "structure_Å": "Si1 0.00 0.00 1.49; H2 0.75 -1.52 1.37; H3 -0.34 1.68 1.33; H4 -0.41 -0.08 2.91; Cl5 2.40 0.84 2.30; Mo(s) 0.62 -1.44 -0.46; Mo(s) -0.21 1.59 -0.48; Si(s) -1.86 -0.65 0.00; Si(s) 2.23 0.73 0.05; C(l) -3.38 1.38 1.58; C(l) 4.54 4.12 1.58; C(l) -4.23 4.46 1.59"}}, "run_times": ["a search for a fragment's layers with the learned potential PET-MAD (112 atoms): 2,717 s on 16 vCPUs (AMD EPYC).", "anneals by molecular dynamics, and relaxations with a learned potential, and not DFT (80 atoms): 145 s on one shared H100.", "relaxations with a learned potential, and not DFT (80 atoms): 2 s on one shared H100.", "rev-vdW-DF2 relaxation of a slab in our DFT code, 5 runs (80 atoms): 59 to 157 s each on 16 vCPUs (AMD EPYC).", "rev-vdW-DF2 single point on a slab in our DFT code, with a search for lower electronic states, 3 runs (80 to 85 atoms): 21 to 392 s each on 16 vCPUs (AMD EPYC, Intel Xeon).", "a search for a fragment's poses with the learned potential PET-MAD (77 atoms): 253 s on 16 vCPUs (AMD EPYC).", "a search for a step's saddles with the learned potential PET-MAD, 2 runs (77 to 85 atoms): 571 to 624 s each on 16 vCPUs (AMD EPYC).", "a search for a fragment's poses among spectators with the learned potential PET-MAD (85 atoms): 493 s on 16 vCPUs (Intel Xeon).", "rev-vdW-DF2 search for a saddle and its ends in our DFT code, with the learned potential PET-MAD choosing the steps (85 atoms): 519 s on 16 vCPUs (AMD EPYC).", "r²SCAN+rVV10 single point on a slab in our DFT code, with a search for lower electronic states, 2 runs (80 to 85 atoms): 145 to 187 s each on 16 vCPUs (AMD EPYC).", "optB88-vdW single point on a slab in our DFT code, with a search for lower electronic states, 2 runs (80 to 85 atoms): 62 to 138 s each on 16 vCPUs (AMD EPYC, Intel Xeon).", "RPBE single point on a slab in our DFT code, with a search for lower electronic states, 2 runs (80 to 85 atoms): 64 to 132 s each on 16 vCPUs (AMD EPYC, Intel Xeon).", "rev-vdW-DF2 force constants of an adsorbate by finite differences in our DFT code (85 atoms): 652 s on 16 vCPUs (Intel Xeon)."]}